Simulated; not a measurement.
{"formula": "PdS", "space_group": "P4_2/mmc", "property": "optical response and colour of a metal", "method": {"name": "r²SCAN", "program": "dft", "known_error": "In our tests on 21 metals, its reflectance near 633 nm missed the measured one by 4 percentage points in the median, but by 19 to 28 in copper, TiN and AuAl₂, and in an earlier test by 38 in VN."}, "notes": ["The spectrum is that of independent particles, without local fields or spin–orbit coupling. The free electrons' damping isn't calculated, but taken as 0.1 eV. The transitions between bands are smeared by 0.1 eV, and their lifetimes, which would smooth peaks and dips, are left out.", "A reflectance is a flat surface's at normal incidence, and the colour is that of its mirror reflection in daylight. They and ε are means over polarisations. The film is free-standing and has that mean ε, and the sunlight is AM1.5G. The sphere is far smaller than the wavelength, and a value for a range is a mean over photon energy."], "caution": "Some of these results are doubtful; see the notes after them.", "values": {"unscreened_plasma_energy_of_free_electrons_eV": null, "polarisation_of_plasmon_and_onset": "none, as they are those of the mean ε", "lowest_plasmon_eV": null, "interband_onset_eV": null, "reflectance_percent": {"450 nm": 44, "550 nm": 49, "633 nm": 46, "650 nm": 46}, "permittivity_at_633_nm": {"ε1": 18, "ε2": 15}, "interband_ε2": {"0.5 eV": 1.4, "0.75 eV": 1.2, "1 eV": 1.2, "1.25 eV": 4.5, "1.5 eV": 7.5, "2 eV": 16, "3 eV": 15, "5 eV": 6.5}, "colour_CIELAB": {"L*": 75, "a*": -3, "b*": 3, "C*": 4}, "sunlight_absorbed_by_an_opaque_piece_percent": 57, "daylight_through_a_10_nm_film_percent": 23, "width_of_hyperbolic_range_eV": 0.0, "absorption_of_a_small_sphere_in_water_um2_per_um3": {"400 to 700 nm": 11, "700 to 1350 nm": 1.1}, "mean_interband_ε2_from_800_to_2500_nm": 3.0}, "structure": {"cell": {"a": 3.498, "c": 6.164}, "sites": [["Pd", "2c", 0, 0.5, 0], ["S", "2e", 0, 0, 0.25]], "relaxed_in": "r²SCAN", "starting_structure": "a calculated one from the Open Quantum Materials Database"}, "ground_state": {"method": "r²SCAN", "program": "dft", "energy_above_hull_meV_per_atom": 8, "magnetic_order": "none"}, "notes_on_the_results": {"notes": ["In this method it is a semimetal, whose few free carriers depend on how the Fermi level is smeared. Their plasma energy comes out about 0.4 eV, which is too rough to count as a value, and the plasmon gets none either.", "Up to 8 eV, the mean ε₂ of the transitions between bands has local peaks of 20 at 2.3 eV and 7.5 at 5.2 eV. It is already over 1 at 0.3 eV, the lowest energy that is looked at, so no onset is given.", "At 633 nm, depending on the polarisation, it reflects 44% across c and 51% along c, a contrast of 7 points.", "Between 0.5 and 5 eV, a small sphere of it in water absorbs with its most prominent peak at 4.01 eV, where its cross-section for each volume is 50 μm² per μm³ and ε is −0.13 + 5.6i for the polarisation that absorbs most. The sphere's plasmon needs ε₁ near −3.5 and a small ε₂.", "From 5.23 eV to 7.33 eV, ε₁ is negative for one polarisation and positive for another, and that is the widest of several such stretches. But to count as hyperbolic it has to be larger in size than ε₂ in both, and no such range is 0.05 eV wide. Within that stretch it comes nearest at 6.28 eV, where ε is 1.9 + 4.6i across c and −2.1 + 5.6i along c.", "The remaining notes are on the crystal's structure and ground state.", "The crystal's relaxation began in space group C2/c with 4 atoms in the primitive cell, and ended within 0.03 Å of the higher symmetry of space group P4_2/mmc.", "The crystal lies 8 meV per atom above another structure of this formula, a measured one (COD 9013399) in space group P4_2/m.", "The ground state's bands, in r²SCAN, touch or overlap only slightly, and that functional can close a real gap."]}, "run_times": {"this_property": ["r²SCAN single point with independent-particle optics (4 atoms, 784 k-points, 33 empty bands): 33 min on 4 vCPUs (AMD EPYC)."]}}